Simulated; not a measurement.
{"formula": "SrMnCoAs2", "space_group": "I-4m2", "property": "magnetic ground state among collinear orders", "method": {"name": "r²SCAN", "program": "dft", "known_error": "On metals of V to Ni other than oxides and halides in our tests, it told rightly whether a magnet has a net moment or is an antiferromagnet in 82 of 96, made strong magnets' net moments 14% too large on average, and gave moments to 13 of 22 that have no magnetic order. Its competing phases and elements may have used any of our builds. Put on one zero, their energies agreed within 0.13 meV per atom in nine of ten, but about one magnetic run in fifty ended in another state."}, "notes": ["The moments are spins alone, and a site's is that within a sphere whose radius is about 0.4 of its atom's shortest bond.", "r²SCAN puts the magnetic metals Cr, Fe and Co too low in energy beside many of their compounds, so one that has been made can seem unstable, most of all where that element is among its competing phases.", "Plain r²SCAN's moments in the antiferromagnetic metals that we tested were about right where the measured ones are large, but 1 to 2 μB too high where those are about 2 μB or less. Plain r²SCAN also gives moments, small or large, to many metals that have no magnetic order."], "caution": "Some of these results are doubtful; see the notes after them.", "structure": {"cell": {"a": 3.995, "c": 12.791}, "sites": [["Sr", "2a", 0, 0, 0], ["Mn", "2c", 0, 0.5, 0.25], ["Co", "2d", 0, 0.5, 0.75], ["As", "4e", 0, 0, 0.3625]], "relaxed_in": "r²SCAN", "starting_structure": "a calculated one from the Open Quantum Materials Database"}, "values": {"magnetic_order": "antiferromagnetic", "kind_of_order_is_decided_in_this_method": true, "net_moment_μB_per_formula_unit": 0.0, "site_moments_μB": {"Mn": [3.61, -3.61], "Co": [1.87, -1.87], "As": [0.09, -0.09, 0.0]}, "list_of_orders": [{"order": "Co opposed to Mn (spins opposed in all of the Co–Mn pairs at 2.81 Å and all at 6.28 Å)", "energy_meV_per_magnetic_atom": -128}, {"order": "the ground state's order (spins opposed in 3/4 of the Co–Mn pairs at 2.81 Å and 2/5 at 6.28 Å)", "energy_meV_per_magnetic_atom": -118}, {"order": "spins opposed in all of the Co–Mn pairs at 2.81 Å and 9/10 at 6.28 Å", "energy_meV_per_magnetic_atom": -116}, {"order": "spins opposed in half of the Co–Mn pairs at 2.81 Å and half at 6.28 Å", "energy_meV_per_magnetic_atom": -114}, {"order": "parallel spins", "energy_meV_per_magnetic_atom": 0}]}, "ground_state": {"method": "r²SCAN", "program": "dft", "energy_above_hull_meV_per_atom": 47}, "notes_on_the_results": {"notes": ["By their coarse meshes of k-points, the list's energies can be several meV off.", "Spins are opposed in 3/4 of the Co–Mn pairs at 2.82 Å and in half of the Co–Co pairs at 3.99 Å.", "This is the lowest state found from 12 collinear starts. The list's distances and energies, per Mn or Co atom, are from rougher runs with fewer k-points, on the structure relaxed from parallel spins. With the two compared states relaxed and with the full k-points, this state lies 148 meV per Mn or Co atom below parallel spins. The order that is lowest in the list ends 4.7 meV per Mn or Co atom above this one. The list leaves out further states, from −113 up.", "In its magnetic order, a distortion strains the crystal by up to 1.3% and shifts atoms by up to 0.08 Å, which is averaged out in the structure that is given.", "The ground state's bands, in r²SCAN, touch or overlap only slightly, and that functional can close a real gap."]}}